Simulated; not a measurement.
{"formula": "Li2PdP2O7", "space_group": "Imma", "property": "elastic stiffness", "method": {"name": "r²SCAN, from the stresses under strains of about 1% with the atoms relaxed, at 0 K", "program": "dft", "known_error": "In our tests of r²SCAN on semiconductors and insulators without moments, the bulk modulus was typically 6% from the measured one (167 crystals), and the shear modulus 4%, mostly too high (57)."}, "notes": ["The constants are the independent ones, in Voigt's notation, with x along a and y in the plane of a and b.", "The first three moduli are a polycrystal's, as Hill's means of Reuss's and Voigt's bounds, and they give the sound speeds and the Debye temperature. The hydrostatic bulk modulus is a single crystal's, in the limit of zero pressure. The minimum conductivity is Cahill's estimate of what vibrations alone would carry in the same solid fully disordered, at high temperature, and isn't the crystal's.", "An elastically stable crystal can still have unstable vibrations.", "The remaining notes are on the crystal's structure and ground state.", "A real form can lie above another if it is made at high pressure or temperature. DFT can also misrank two forms, as r²SCAN puts rutile above anatase, and hcp Co above bcc.", "In our tests on compounds of Rh, Ir, Pd, Pt or Au with oxygen or a halogen, the gap in r²SCAN was typically 30 to 50% narrower than HSE06's, which may itself be too wide."], "caution": "Some of these results are doubtful; see the notes after them.", "values": {"bulk_modulus_GPa": 32.6, "shear_modulus_GPa": 21.5, "young_modulus_GPa": 52.9, "poisson_ratio": 0.23, "elastically_stable": true, "elastic_constants_GPa": {"C11": 41.4, "C12": 21.6, "C13": 21.6, "C22": 156, "C23": 12.2, "C33": 32.0, "C44": 27.5, "C55": 33.3, "C66": 13.7}, "density_g_per_cm3": 3.27, "hydrostatic_bulk_modulus_GPa": 27.3, "bulk_modulus_bounds_GPa": [27.3, 37.8], "shear_modulus_bounds_GPa": [16.5, 26.5], "universal_anisotropy_index": 3.4, "bulk_over_shear_modulus": 1.51, "young_moduli_along_x_y_z_GPa": [25.6, 145, 20.7], "linear_compressibilities_along_x_y_z_per_TPa": [10.5, 3.15, 22.9], "longitudinal_sound_speed_km_per_s": 4.33, "transverse_sound_speed_km_per_s": 2.57, "mean_sound_speed_km_per_s": 2.84, "debye_temperature_K": 365, "minimum_lattice_thermal_conductivity_W_per_m_K": 0.98}, "structure": {"cell": {"a": 6.39, "b": 13.036, "c": 7.176}, "sites": [["Li", "8g", 0.25, 0.0212, 0.25], ["Pd", "4c", 0.25, 0.25, 0.25], ["P", "8h", 0, 0.1399, 0.5549], ["O", "4e", 0, 0.25, 0.6555], ["O", "8h", 0, 0.0585, 0.7019], ["O", "16j", 0.2003, 0.1352, 0.4352]], "relaxed_in": "r²SCAN", "starting_structure": "a measured one from the Crystallography Open Database"}, "ground_state": {"method": "r²SCAN", "program": "dft", "energy_above_hull_meV_per_atom": 7, "magnetic_order": "none"}, "notes_on_the_results": {"notes": ["The crystal is so anisotropic that its polycrystal's moduli are only a rough guide.", "The remaining notes are on the crystal's structure and ground state.", "The crystal's relaxation moved far from the starting structure.", "Its volume ends 9% larger and its cell's c ends 23% longer than in the measured structure from which it began, which is beyond the usual error.", "The crystal lies 7 meV per atom above another structure of this formula, one built by analogy with a form of Na₂PdP₂O₇, in space group Imma too but with its atoms arranged differently."]}, "run_times": {"this_property": ["r²SCAN relaxation in a fixed cell for the elastic constants, 7 runs (24 atoms, 72 k-points): from 9 s (2 steps) to 22 s (6 steps) on 16 vCPUs (AMD EPYC), summing to 2.1 min."]}}